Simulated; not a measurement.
{"formula": "CoMn2(PO4)3", "space_group": "P-1", "property": "magnetic ground state among collinear orders", "method": {"name": "r²SCAN+U (U = 2.3 eV on Co and 1.7 eV on Mn)", "program": "dft", "known_error": "On oxides and halides with a U in our tests, it told rightly whether a magnet has a net moment or is an antiferromagnet in 158 of 184, missed measured ordered moments by 0.3 μB on average, and gave an order to 10 of 11 that really have none. Its competing phases and elements may have used any of our builds. Put on one zero, their energies agreed within 0.13 meV per atom in nine of ten, but about one magnetic run in fifty ended in another state."}, "notes": ["The moments are spins alone, and a site's is that within a sphere whose radius is about 0.4 of its atom's shortest bond.", "A label such as Co2 counts that element's sites, in the structure's order.", "In our tests on oxides, the gap in r²SCAN with a U missed measured ones by 0.5 eV on average, and was about as often too wide as too narrow.", "With a U, an order of the d orbitals can distort a crystal far more than it really does."], "caution": "Some of these results are doubtful; see the notes after them.", "values": {"magnetic_order": "ferrimagnetic", "kind_of_order_is_decided_in_this_method": false, "net_moment_μB_per_formula_unit": 3.0, "magnetisation_T": 0.17, "site_moments_μB": {"Co2": 2.66, "Co1": 2.64, "Mn2": [2.58, -2.58], "Mn1": [3.29, -3.29], "O12": [0.03, -0.03], "O6": [0.05, 0.0], "O10": [0.03, 0.0], "O11": [0.05, 0.0], "O2": [0.04, 0.0], "O7": [0.05, 0.0], "O3": [0.03, 0.0]}, "list_of_orders_from_another_structure_or_filling": [{"order": "the ground state's order (spins opposed in half of the Co–Mn pairs at 2.91 Å, all of the Mn–Mn pairs at 4.42 Å, half of the Co–Mn pairs at 4.90 Å and none of the Co–Co pairs at 5.88 Å)", "energy_meV_per_magnetic_atom": -0.1}, {"order": "spins opposed in half of the Co–Mn pairs at 2.91 Å, all of the Mn–Mn pairs at 4.42 Å, half of the Co–Mn pairs at 4.90 Å and all of the Co–Co pairs at 5.88 Å", "energy_meV_per_magnetic_atom": -0.1}, {"order": "parallel spins", "energy_meV_per_magnetic_atom": 0}, {"order": "Co opposed to Mn (spins opposed in all of the Co–Mn pairs at 2.91 Å, none of the Mn–Mn pairs at 4.42 Å, all of the Co–Mn pairs at 4.90 Å and none of the Co–Co pairs at 5.88 Å)", "energy_meV_per_magnetic_atom": 2.4}]}, "structure": {"cell": {"a": 8.214, "b": 8.401, "c": 8.422, "alpha": 118.94, "beta": 119.04, "gamma": 90.3}, "sites": [["Co", "1a", 0, 0, 0], ["Co", "1e", 0.5, 0.5, 0], ["Mn", "2i", 0.1381, 0.8545, 0.7119], ["Mn", "2i", 0.3584, 0.6424, 0.2843], ["P", "2i", 0.0474, 0.5451, 0.7972], ["P", "2i", 0.2498, 0.0378, 0.4963], ["P", "2i", 0.4601, 0.2552, 0.2192], ["O", "2i", 0.0263, 0.3929, 0.592], ["O", "2i", 0.0597, 0.7443, 0.8314], ["O", "2i", 0.0872, 0.0574, 0.3169], ["O", "2i", 0.1178, 0.4953, 0.1779], ["O", "2i", 0.1896, 0.0045, 0.6233], ["O", "2i", 0.2502, 0.5672, 0.9867], ["O", "2i", 0.2591, 0.1045, 0.0526], ["O", "2i", 0.3116, 0.8767, 0.3732], ["O", "2i", 0.3829, 0.8115, 0.8169], ["O", "2i", 0.4151, 0.2351, 0.6748], ["O", "2i", 0.4506, 0.4257, 0.1871], ["O", "2i", 0.4908, 0.6789, 0.5545]], "relaxed_in": "r²SCAN+U (U = 2.3 eV on Co and 1.7 eV on Mn)", "starting_structure": "a calculated one from the Materials Project"}, "ground_state": {"method": "r²SCAN+U", "program": "dft", "energy_above_hull_meV_per_atom": 34}, "notes_on_the_results": {"notes": ["By their coarse meshes of k-points, the list's energies can be several meV off.", "The runs in the list of orders had another structure, spin state or filling of the orbitals than the ground state, so their energies don't measure the coupling of its spins.", "The crystal's relaxation began in space group R-3c with 36 atoms in the primitive cell, and didn't keep that symmetry.", "The magnetic order is undecided, since the lowest states are too close to rank with confidence. One of them has opposed spins and no net moment, and the values are for another. Spins are opposed in half of the Co2–Mn2 pairs at 2.91 Å and in half of the Co1–Mn1 pairs at 2.91 Å.", "This is the lowest state found from 20 collinear starts. The list's distances and energies, per Co or Mn atom, are from rougher runs with fewer k-points, on the structure to which parallel spins first relaxed. With the two compared states relaxed and with the full k-points, this state lies 3.6 meV per Co or Mn atom below parallel spins. The list leaves out further states, from +1.2 up.", "Parallel spins gain 40 meV per Co or Mn atom by a distortion that changes the crystal's symmetry, to which an opposed order led, and the comparison allows for that.", "The electrons with a U may settle in several states, and this is the lowest that a search found in this cell. The orbitals with a U have less symmetry than the starting structure, and the atoms were free to follow. A run that starts from free atoms' orbitals, with high parallel spins, ends instead in a metal. That lies 57 meV per atom above the lowest state that a search of the orbitals finds, with both on a starting guess that a learned potential had relaxed and DFT hadn't."]}}